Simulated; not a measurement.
{"property": "binding of a point defect to a dislocation", "host": "GaAs", "host_structure": "zinc-blende", "dislocation": "90° Shockley partial", "burgers_vector": "1/6⟨112⟩, 2.31 Å long", "line": "⟨110⟩", "glide_plane": "{111}", "core": "As core", "form": "glide set, with the double-period reconstruction", "defect": "Ga vacancy", "series": ["Substitutes for Ga, and its vacancy, at the 90° Shockley partial (As core; double period) in GaAs, by defect", "Ga vacancy at the dislocations of GaAs, by dislocation"], "definition": "The defect's energy in the perfect crystal less that at its best place found at the core, each over the same cell without it, so that a positive value means attraction. The defect is defined by the atoms added and removed, and may take any shape. The main value has the Fermi level at the middle of each method's own gap, and on each side the charge that HSE06 makes stable there, among those found. The cores' own bands keep their filling.", "cell": "A periodic cell of 576 atoms, 16.0 Å long along the line, has two straight dislocations of opposite sign, joined by a ribbon of intrinsic stacking fault. Each lies 20 Å from the nearest other, and the cell was strained to cancel its mean stress, except along the line. The two cores are chemically unlike, and can carry opposite charges, which shifts each one's electrostatic potential. One dislocation takes the defect.", "method": "Plane-wave PAW DFT in our DFT code, at 0 K, with no vibrations or spin–orbit coupling. Every run has a cutoff of 330 eV (the middle of its fade, and below the program's default for many elements), with our DFT code's larger frozen core for As, and Gaussian smearing of 0.01 eV. r²SCAN relaxed the structures, at its own lattice. The values in HSE06 and a dielectric-dependent r²SCAN hybrid (8.6% exact exchange, which is 1/ε∞ in r²SCAN) are single points on those. Each supercell's energy follows our DFT code's search for lower electronic states, magnetic ones included. The reference is a perfect supercell of 576 atoms with the same length along the line. Forces are under 0.02 eV/Å, at the k-point (¼, ¼, ¼). Charged cells have Kumagai and Oba's correction, with r²SCAN's static permittivity (a mean of 13.7), and the two cells are aligned by the potential at the atoms farthest from the cores. A charge counts only where our own test finds its carriers bound to the defect, and not spread through the cell or along a core. A carrier that only a hybrid's own relaxation would trap is missed.", "search": "At the core the learned potential PET-MAD made 65 relaxations, from unlike sites and from random leaps. At each charge of the main search another learned potential relaxed 45 starts. In 56 more in all, a neighbour had filled the vacancy. DFT relaxed 26 structures: the lowest of those and some sites picked for their strain or bonding, and at other charges its own lowest and some with a bond opened. The perfect crystal was searched likewise, with 19 in DFT.", "known_errors": "This kind of calculation missed its small check against measurements. In Si, r²SCAN binds neutral O 44% and neutral B 90% more strongly than measured, and neutral Au 53% more weakly, though measurements average over sites. A weaker check of sites, mostly against images of nitride alloys, passed with 9 of 10: in eight cases in GaN, AlN and diamond (four from one experiment) r²SCAN puts the solute on the observed side of the core, as its size alone would, and in GaN it picks the dislocation that gathers more Al, but not the one that gathers more Mg. Binding energies in other hosts, and the charge levels, are unchecked. In 15 repeats, a cell with 1.8 times the atoms changed r²SCAN's binding by 0.025 eV (3%) on average, and by up to 0.08 eV (20%) for a charged dopant in GaAs. In 5, a longer line changed it by 0.016 eV (1%) on average. In 29 random cases, two searches from different seeds, one twice as wide and neither with exchanges of atoms, gave main values within 0.05 eV in 25. For a vacancy and an interstitial in SiC they differed by 0.6 and 0.7 eV (19 and 66%). In 6 cases the energy at some charge differed by over 0.1 eV, so the other charges and the levels are less sure. On 67 bindings in 14 semiconductors, r²SCAN in VASP differed by 0.024 eV (2%) on average, and at most by 0.18 eV (43%), for Cu in InP. That leaves out five in which VASP ended in another spin state, and those in which it gave no value. In 58 tests of r²SCAN, PBEsol and RPBE on small cells, these settings gave forces within 0.5% of those at 600 eV with the default cores.", "doubts": ["A charged defect's binding here includes the electrostatic potential of a charged line, which depends on the distance to the other core, and in a real crystal on its screening."], "charge": {"at_the_core": -3, "in_the_perfect_crystal": -2}, "binding_energy_eV": {"r²SCAN": 1.85, "HSE06": 1.96, "dielectric-dependent r²SCAN hybrid": 1.94}, "agreement": "All find attraction. They span 0.11 eV, or 6% of their mean size.", "by_charge": {"+3": {"r²SCAN at the core": "not calculated", "r²SCAN in the perfect crystal": "1 As at 2.26 Å from the defect's middle, 0.0 μB"}, "+2": {"r²SCAN at the core": "not calculated", "r²SCAN in the perfect crystal": "1 As + 3 Ga at 2.26–2.70 Å from the defect's middle, 1.0 μB, and metastable, as freeing carriers to a band gains 0.21 eV"}, "+1": {"r²SCAN at the core": "leaves holes in a band", "r²SCAN in the perfect crystal": "2 Ga + 1 As at 2.00–2.32 Å from the defect's middle, 0.0 μB"}, "0": {"r²SCAN at the core": "leaves holes in a band", "r²SCAN in the perfect crystal": "4 As at 2.26–2.29 Å from the defect's middle, 3.0 μB"}, "−1": {"r²SCAN at the core": "2 As + 2 Ga at 1.77–2.49 Å from the defect's middle, 0.0 μB", "r²SCAN in the perfect crystal": "4 As at 2.21–2.26 Å from the defect's middle, 0.0 μB", "binding_eV": {"r²SCAN": 1.82, "HSE06": 2.15}}, "−2": {"r²SCAN at the core": "2 As + 2 Ga at 1.74–2.48 Å from the defect's middle, 1.0 μB", "r²SCAN in the perfect crystal": "4 As at 2.17–2.35 Å from the defect's middle, 1.0 μB", "binding_eV": {"r²SCAN": 1.44}}, "−3": {"r²SCAN at the core": "4 As at 2.06–2.41 Å from the defect's middle, 0.0 μB", "r²SCAN in the perfect crystal": "4 As at 2.18 Å from the defect's middle, 0.0 μB", "binding_eV": {"r²SCAN": 1.9, "HSE06": 1.99}}}, "charge_levels": {"about": "Transitions between the charges that count, in eV above the perfect crystal's valence edge, so with no shallow, hydrogen-like ones. HSE06 has only the charges that r²SCAN makes stable in or near its gap, at the core or in the crystal. The core's are given only within the window in which the clean core stays neutral, as judged by the clean array's bands and by opening a bond to trap two carriers. Here it's narrowed by a deeper trap, which separate runs found by relaxing a guest's charged form without the guest.", "r²SCAN": {"crystal's_gap": 0.96, "in_the_perfect_crystal": {"+1/−1": 0.19, "−1/−2": 0.3, "−2/−3": 0.53}, "window": [0.2, 0.51], "at_the_core": {"−1/−3": 0.37}, "binding_eV_with_the_Fermi_level_at_the_window's_ends": [1.82, 1.88]}, "HSE06": {"crystal's_gap": 1.36, "in_the_perfect_crystal": {"+3/+1": 0.19, "+1/−2": 0.51, "−2/−3": 0.71}, "window": [0.25, 0.78], "at_the_core": {"−1/−3": 0.63}, "binding_eV_with_the_Fermi_level_at_the_window's_ends": [1.51, 1.99]}}, "by_place": {"about": "r²SCAN's binding at each unlike place that it relaxed, with the charge −3 there and in the perfect crystal. A vacancy that hopped has no volume here.", "columns": ["x from the core's middle (Å)", "y", "the clean site's volume (% over the crystal's)", "nearest atoms", "binding (eV)"], "rows": [[-0.5, 0.5, 3.0, "4 As at 2.06–2.41 Å from the defect's middle", 1.9], [1.0, 0.5, 3.0, "4 As at 2.04–2.36 Å from the defect's middle", 1.88], [-0.4, -0.5, null, "2 As + 2 Ga at 1.69–2.49 Å from the defect's middle", 1.14], [-11.3, -9.4, 0.1, "4 As at 2.16–2.19 Å from the defect's middle", 0.05, "between the dislocations"]]}, "structures_in_r²SCAN": {"about": "Of the main states. Atoms are given in Å from the middle of the defect, with z along the line, and at the core y normal to {111}. The crystal's nearest neighbours are 2.45 Å apart.", "clean_core": {"period_ang": 8.02, "in_8.02_ang_of_line": {"rings_of_3_4_5_or_7_atoms": {"5": 4, "7": 8}, "atoms_without_their_four_usual_neighbours": {"As bonded to 1 As and 3 Ga": 4}}, "shortest_and_longest_bonds_ang": {"Ga–As": [2.39, 2.58], "As–As": [2.51, 2.51]}, "least_and_greatest_bond_angle_deg": [94, 133]}, "at_the_core": {"ang_from_the_core's_middle": 0.7, "side": "level with its middle", "clean_site's_Voronoi_volume_percent_over_the_crystal's": 3.0, "clean_site's_neighbours": {"As": 4}, "electron's_potential_energy_at_the_clean_site_over_the_far_atoms'_eV": -0.47, "nearest_atoms": "4 As at 2.06–2.41 Å from the defect's middle", "ang_off_its_site": 0.0, "host_atoms_that_moved_over_0.3_bonds": 0, "moment_added_to_the_cell_muB": 0.0, "charge_correction_eV": 0.46, "atoms": ["As 1.11 -0.84 -1.52", "As -1.95 -0.94 -0.50", "As 0.81 2.20 -0.39", "As 0.01 -0.90 2.24", "Ga -0.34 3.11 1.55", "Ga -3.26 -0.08 1.35", "As 3.58 -0.97 -0.70", "Ga 0.58 -3.29 1.81", "Ga -3.07 -0.06 -2.43", "Ga -0.33 3.21 -2.29", "As -2.81 2.38 1.54", "Ga 0.80 -3.22 -2.23", "Ga 1.45 -0.05 -3.86", "As -2.20 -1.05 3.34", "Ga -2.61 -3.27 -0.47", "Ga 1.43 -0.06 3.99"]}, "in_the_perfect_crystal": {"nearest_atoms": "4 As at 2.17–2.35 Å from the defect's middle", "ang_off_its_site": 0.0, "host_atoms_that_moved_over_0.3_bonds": 0, "moment_added_to_the_cell_muB": 1.0, "charge_correction_eV": 0.22, "atoms": ["As -2.04 -0.75 0.03", "As 0.03 2.18 0.04", "As 1.05 -0.74 -1.77", "As 1.10 -0.78 1.93", "Ga -1.08 3.20 -1.88", "Ga -3.39 -0.05 -1.88", "Ga 0.07 -0.05 -3.90", "Ga -3.43 -0.05 1.89", "Ga -1.10 3.24 1.90", "Ga 3.35 -0.05 -2.03", "Ga 1.16 -3.15 -2.03", "Ga -2.34 -3.15 -0.01", "Ga 2.19 3.25 -0.01", "Ga 1.13 -3.22 1.96", "Ga 3.42 0.01 1.96", "Ga -0.01 0.00 3.96"]}}, "run_times": ["r²SCAN relaxation of the host alone in the dipole's cell, with a search for lower electronic states, in our DFT code (576 atoms): 49 s on one H100.", "a search of a defect's sites and shapes, with the learned potential PET-MAD, 2 runs (576 atoms): 192 to 216 s each on 16 vCPUs (AMD EPYC, Intel Xeon).", "r²SCAN relaxation of the defect in the dipole's cell, with a search for lower electronic states, in our DFT code, 11 runs (575 atoms): 50 to 201 s each on one H100.", "r²SCAN relaxation of the defect in the dipole's cell, with a search for lower electronic states, in our DFT code, 15 runs (575 atoms): 45 to 195 s each on one H200.", "relaxations with a learned potential, and not DFT, 19 runs (575 atoms): 3 to 10 s each on one shared H100.", "HSE06 single point of the defect in the dipole's cell, with a search for lower electronic states, in our DFT code, 2 runs (575 atoms): 89 to 97 s each on one H200.", "HSE06 single point of the host alone in the dipole's cell, with a search for lower electronic states, in our DFT code (576 atoms): 87 s on one H200.", "r²SCAN relaxation of carriers that the clean core traps, in the dipole's cell, with a search for lower electronic states, in our DFT code, 2 runs (576 atoms): 57 to 72 s each on one H200.", "HSE06 single point of carriers that the clean core traps, in the dipole's cell, with a search for lower electronic states, in our DFT code (576 atoms): 92 s on one H200.", "dielectric-dependent r²SCAN hybrid single point of the defect in the dipole's cell, with a search for lower electronic states, in our DFT code (575 atoms): 128 s on one H100.", "dielectric-dependent r²SCAN hybrid single point of the host alone in the dipole's cell, with a search for lower electronic states, in our DFT code (576 atoms): 120 s on one H200.", "r²SCAN relaxation of the host alone in the perfect supercell, with a search for lower electronic states, in our DFT code (576 atoms): 41 s on one H100.", "r²SCAN relaxation of the defect in the perfect supercell, with a search for lower electronic states, in our DFT code, 8 runs (575 atoms): 42 to 115 s each on one H200.", "r²SCAN relaxation of the defect in the perfect supercell, with a search for lower electronic states, in our DFT code, 11 runs (575 atoms): 47 to 559 s each on one H100.", "HSE06 single point of the defect in the perfect supercell, with a search for lower electronic states, in our DFT code, 4 runs (575 atoms): 97 to 133 s each on one H100.", "HSE06 single point of the host alone in the perfect supercell, with a search for lower electronic states, in our DFT code (576 atoms): 87 s on one H200.", "HSE06 single point of the defect in the perfect supercell, with a search for lower electronic states, in our DFT code (575 atoms): 87 s on one H200.", "dielectric-dependent r²SCAN hybrid single point of the defect in the perfect supercell, with a search for lower electronic states, in our DFT code (575 atoms): 150 s on one H100.", "dielectric-dependent r²SCAN hybrid single point of the host alone in the perfect supercell, with a search for lower electronic states, in our DFT code (576 atoms): 114 s on one H200."]}